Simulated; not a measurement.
{"formula": "Zr7O11N2", "space_group": "P1", "property": "band gap", "method": {"name": "HSE06, without phonons or spin–orbit coupling, but for the values that name the coupling", "program": "dft"}, "notes": ["Coordinates of k are in the reciprocal axes of the conventional cell."], "values": {"band_gap_eV": 4.55, "gap_type": "indirect", "valence_top_at": "zone-boundary point k = (0.5, 0.5, 0)", "conduction_bottom_at": "zone-boundary point k = (0, 0.5, 0)", "least_direct_gap_eV": 4.59, "least_direct_gap_at": "zone-boundary point k = (0, 0.5, 0)", "band_gap_with_spin_orbit_eV": 4.54}, "structure": {"cell": {"a": 8.08, "b": 8.09, "c": 8.12, "alpha": 72.8, "beta": 72.28, "gamma": 72.46}, "sites": [["Zr", "1a", 0, 0, 0], ["Zr", "1a", 0.0128, 0.8403, 0.6352], ["Zr", "1a", 0.0834, 0.5769, 0.284], ["Zr", "1a", 0.1568, 0.3866, 0.9206], ["Zr", "1a", 0.2127, 0.1876, 0.5854], ["Zr", "1a", 0.3302, 0.9456, 0.2369], ["Zr", "1a", 0.3958, 0.6948, 0.8932], ["Zr", "1a", 0.4401, 0.5077, 0.5375], ["Zr", "1a", 0.5212, 0.317, 0.1823], ["Zr", "1a", 0.6052, 0.1012, 0.7932], ["Zr", "1a", 0.6917, 0.8857, 0.4111], ["Zr", "1a", 0.7474, 0.702, 0.0441], ["Zr", "1a", 0.8064, 0.491, 0.7146], ["Zr", "1a", 0.893, 0.2254, 0.3389], ["O", "1a", 0.1144, 0.0537, 0.4419], ["O", "1a", 0.1201, 0.144, 0.1164], ["O", "1a", 0.2007, 0.9408, 0.7674], ["O", "1a", 0.2087, 0.8007, 0.1162], ["O", "1a", 0.2517, 0.7353, 0.4468], ["O", "1a", 0.2734, 0.5959, 0.7648], ["O", "1a", 0.2855, 0.4717, 0.0779], ["O", "1a", 0.308, 0.4175, 0.392], ["O", "1a", 0.442, 0.0655, 0.4048], ["O", "1a", 0.4829, 0.1453, 0.0586], ["O", "1a", 0.5147, 0.871, 0.9381], ["O", "1a", 0.5668, 0.7644, 0.2734], ["O", "1a", 0.5793, 0.7004, 0.6296], ["O", "1a", 0.6401, 0.3881, 0.3508], ["O", "1a", 0.6489, 0.351, 0.6932], ["O", "1a", 0.7791, 0.1266, 0.1886], ["O", "1a", 0.8849, 0.7921, 0.1945], ["O", "1a", 0.9213, 0.6901, 0.509], ["O", "1a", 0.9503, 0.5985, 0.8249], ["O", "1a", 0.9504, 0.4746, 0.1572], ["O", "1a", 0.9843, 0.3671, 0.4853], ["O", "1a", 0.9962, 0.263, 0.8232], ["N", "1a", 0.3509, 0.2653, 0.7179], ["N", "1a", 0.6274, 0.5181, 0.9774], ["N", "1a", 0.7751, 0.0211, 0.5471], ["N", "1a", 0.8458, 0.9315, 0.8737]], "relaxed_in": "r²SCAN", "starting_structure": "a calculated one from the Materials Project"}, "ground_state": {"method": "r²SCAN", "program": "dft", "energy_above_hull_meV_per_atom": 36, "band_gap_eV": 3.64, "magnetic_order": "none"}, "notes_on_the_results": {"notes": ["The gap with spin–orbit coupling is HSE06's, less the 0.01 eV that the coupling takes from the gap in r²SCAN on this structure."], "on_the_method": {"known_error": "In our tests on crystals other than halides to which it gave 4 to 6 eV, HSE06 missed 14 measured band gaps by 0.4 eV on average, nearly always too narrow, and 28 edges of absorption by as much, either way."}}, "run_times": {"this_property": ["HSE06 single point with band energies (40 atoms, 12 k-points, bands at 8 k-points): 2.0 min on 16 vCPUs (AMD EPYC).", "r²SCAN+SOC single point with band energies (40 atoms, 3×3×3 k-mesh, with a search for the band edges over many further k-points): 4.3 min on 16 vCPUs (AMD EPYC).", "Together these used 1.7 vCPU-hours.", "Of these, the runs added for a study of the band edges with spin–orbit coupling (methods run: r²SCAN+SOC) used 69 vCPU-minutes.", "A calculation may also rest on runs that weren't added for it."]}}